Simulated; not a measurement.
{"formula": "Y6Ru5Zn", "space_group": "Cmmm", "property": "electric field gradients and quadrupole couplings", "method": {"name": "r²SCAN", "program": "dft", "known_error": "In our tests on 74 crystals, 83 quadrupole couplings of various elements lay typically 10% from the measured ones, and within 25% four times in five, though small ones can be far off."}, "notes": ["The gradients are for atoms at rest. Vzz is the tensor's principal value of largest size. A coupling is the size of eQVzz/h, for the isotope's tabulated quadrupole moment Q (Stone, IAEA, INDC(NDS)-0833, 2021). A site's number counts its element's sites in the structure's order."], "caution": "Some of these results are doubtful; see the notes after them.", "values": {"sites": {"Y1": {"Vzz_1e21_V_per_m2": 1.89, "asymmetry": 0.9}, "Y2": {"Vzz_1e21_V_per_m2": 1.12, "asymmetry": 0.9}, "Ru1": {"Vzz_1e21_V_per_m2": 5.26, "asymmetry": 0.22, "isotope": "101Ru", "quadrupole_coupling_size_MHz": 58.6, "highest_NQR_line_MHz": 17.4}, "Ru2": {"Vzz_1e21_V_per_m2": null}, "Ru3": {"Vzz_1e21_V_per_m2": -2.65, "asymmetry": 0.01, "isotope": "101Ru", "quadrupole_coupling_size_MHz": 29.5, "highest_NQR_line_MHz": 8.85}, "Zn": {"Vzz_1e21_V_per_m2": 0.76, "asymmetry": 0.27, "Vzz_axis": "along c", "isotope": "67Zn", "quadrupole_coupling_size_MHz": 2.26, "highest_NQR_line_MHz": 0.667}}}, "structure": {"cell": {"a": 4.838, "b": 14.48, "c": 6.824}, "sites": [["Y", "4k", 0, 0, 0.2414], ["Y", "8n", 0, 0.3299, 0.2467], ["Ru", "2b", 0.5, 0, 0], ["Ru", "4i", 0, 0.1661, 0], ["Ru", "4j", 0, 0.1643, 0.5], ["Zn", "2c", 0.5, 0, 0.5]], "relaxed_in": "r²SCAN", "starting_structure": "a calculated one from the Alexandria database"}, "ground_state": {"method": "r²SCAN", "program": "dft", "energy_above_hull_meV_per_atom": 5, "magnetic_order": "none"}, "notes_on_the_results": {"notes": ["In 10²¹ V/m², Vzz comes out as +0.61 (asymmetry 0.21) at Ru2. That isn't given as a value, since it changes much with the k-points.", "At Zn, a coarser mesh of k-points changes the gradient by 17%.", "At Y1, Y2, Ru1 and Ru3, a coarser mesh of k-points may change the gradient by up to a quarter, or by 0.04 × 10²¹ V/m² where it is small.", "Where the asymmetry is near 1, Vzz's sign and axis say little."]}, "run_times": {"this_property": ["r²SCAN single point with electric field gradients, 2 runs (12 atoms): 13 s (420 k-points) and 22 s (900 k-points) on 16 vCPUs (AMD EPYC)."]}}